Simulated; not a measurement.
{"formula": "Sc6RhSe2", "space_group": "P-62m", "property": "optical response and colour of a metal", "method": {"name": "r²SCAN", "program": "dft", "known_error": "In our tests on 21 metals, its reflectance near 633 nm missed the measured one by 4 percentage points in the median, but by 19 to 28 in copper, TiN and AuAl₂, and in an earlier test by 38 in VN."}, "notes": ["The spectrum is that of independent particles, without local fields or spin–orbit coupling. The free electrons' damping isn't calculated, but taken as 0.1 eV. The transitions between bands are smeared by 0.1 eV, and their lifetimes, which would smooth peaks and dips, are left out.", "A reflectance is a flat surface's at normal incidence, and the colour is that of its mirror reflection in daylight. They and ε are means over polarisations. The film is free-standing and has that mean ε, and the sunlight is AM1.5G. The sphere is far smaller than the wavelength, and a value for a range is a mean over photon energy. The dip is the lowest clear local minimum from 390 to 750 nm, and its place is only rough.", "These are the figures of the magnetic order that is given, and can change much with that order. The plasma energy and colour can be far off if the moments are false.", "The lowest plasmon is taken as the first energy at which ε₁ rises through zero with an ε₂ under 2, or under 5 if that zero is sharp. The strongest peak of energy loss can lie far higher. Over 8 eV ε₁ often grazes zero, so the plasmon can be many eV wide, and another zero could have counted. Its energy hasn't been tested against measurement."], "caution": "The crystal's structure or ground state is in some doubt; see the notes after the results.", "values": {"unscreened_plasma_energy_of_free_electrons_eV": 1.93, "least_unscreened_plasma_energy_over_polarisations_eV": 1.42, "polarisation_of_plasmon_and_onset": "along c", "lowest_plasmon_eV": 10.06, "interband_onset_eV": null, "reflectance_percent": {"450 nm": 35, "550 nm": 51, "633 nm": 55, "650 nm": 56}, "permittivity_at_633_nm": {"ε1": -3.4, "ε2": 15}, "dip_in_reflectance": {"wavelength_nm": 450, "reflectance_percent": 35}, "interband_ε2": {"0.5 eV": 60, "0.75 eV": 42, "1 eV": 28, "1.25 eV": 32, "1.5 eV": 25, "2 eV": 15, "3 eV": 11, "5 eV": 7.3}, "plasmonic_quality_−ε1/ε2_at_633_nm": 0.22, "colour_CIELAB": {"L*": 76, "a*": 1, "b*": 14, "C*": 14}, "sunlight_absorbed_by_an_opaque_piece_percent": 46, "daylight_through_a_10_nm_film_percent": 36, "width_of_hyperbolic_range_eV": 0.0, "absorption_of_a_small_sphere_in_water_um2_per_um3": {"400 to 700 nm": 20, "700 to 1350 nm": 5.4}, "mean_interband_ε2_from_800_to_2500_nm": 35}, "structure": {"cell": {"a": 7.489, "c": 3.706}, "sites": [["Sc", "3f", 0.4001, 0, 0], ["Sc", "3g", 0.7494, 0, 0.5], ["Rh", "1a", 0, 0, 0], ["Se", "2d", "1/3", "2/3", 0.5]], "relaxed_in": "r²SCAN", "starting_structure": "a calculated one from the Alexandria database"}, "ground_state": {"method": "r²SCAN", "program": "dft", "energy_above_hull_meV_per_atom": 83, "magnetic_order": "ferromagnetic", "kind_of_order_is_decided_in_this_method": false}, "notes_on_the_results": {"notes": ["The free electrons' plasma energy is 1.93 eV (1.4 across c and 2.7 along c). The plasmon is given for light polarised along c, where the crystal conducts best. That polarisation's ε₁ first rises through zero at 0.95 eV, but with an ε₂ of 29 that is too damped to count as a plasmon. The lowest zero that is sharp, or has little loss, is the plasmon at 10.06 eV.", "Up to 8 eV, the mean ε₂ of the transitions between bands has local peaks of 12 at 3.2 eV, 9.0 at 4.4 eV and 7.3 at 6.0 eV. For light polarised along c, the ε₂ of the transitions between bands is already over 1 at 0.3 eV, the lowest energy that is looked at, so no onset is given. A clear window, in which it stays under 1 just above the plasmon, is looked for only where the plasmon lies under 5 eV.", "At 633 nm, depending on the polarisation, it reflects 52% across c and 60% along c, a contrast of 8 points.", "Between 0.5 and 5 eV, a small sphere of it in water absorbs with its most prominent peak at 2.44 eV, where its cross-section for each volume is 27 μm² per μm³ and ε is −2.5 + 7.4i for the polarisation that absorbs most. By 5 eV that cross-section has risen further, to 61. The sphere's plasmon needs ε₁ near −3.5 and a small ε₂.", "From 3.44 eV to 4.14 eV, ε₁ is negative for one polarisation and positive for another, and that is the widest of several such stretches. But to count as hyperbolic it has to be larger in size than ε₂ in both, and no such range is 0.05 eV wide. Within that stretch it comes nearest at 3.88 eV, where ε is −2.9 + 8.4i across c and 3.0 + 6.3i along c.", "The remaining notes are on the crystal's structure and ground state.", "The magnetic order is undecided, since the lowest states are too close to rank with confidence. DFT often gives a metal weak moments that the real one lacks, so this one's may not be real."]}, "run_times": {"this_property": ["r²SCAN single point with independent-particle optics (9 atoms, 637 k-points, 147 bands, k·p interpolation between the k-points, spin-polarised): 3.6 min on 4 vCPUs (AMD EPYC)."]}}